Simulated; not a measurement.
{"fragment": "Al", "formula": "Al", "face": "IrAl(110)", "about": "Part of a network of reactions for the thermal atomic layer deposition of IrAl on itself. The slab was cut from the crystal at rev-vdW-DF2's lattice (a = 3.006 Å), and is 6.5 Å thick, with its lowest 50% of atoms held and Al and Ir outermost. In rev-vdW-DF2 it had the lowest surface energy, by only 1 to 3%, of 8 endings of 5 low-index faces that aren't polar, each in its smallest cell, at chemical potentials midway between those of the film's equilibria with its two neighbouring solids. In rev-vdW-DF2's tests of this slab with Cl, CO and an adatom, a finer k-mesh than the energies' moved an energy of adsorption by up to 0.04 eV (2.2%), a wider cell (where the site was the same) by 0.02 eV (1.0%), and more held layers by 0.08 eV (4.1%), where the percentages are of those energies' mean size.", "method": "Plane-wave PAW DFT. rev-vdW-DF2 made the structures and vibrations, from starts that learned potentials proposed, and r²SCAN+rVV10, optB88-vdW and RPBE are single points on those structures. optB88-vdW is close kin to rev-vdW-DF2, so their agreement shows little, and RPBE has no dispersion, so it binds large fragments too weakly. A star marks what is adsorbed. Each fragment is alone in its cell on a clean face, where a film that grows is crowded and rough. Energies are electronic, with no zero-point energy unless they say so. The slab is Al32Ir32, with its lowest 32 atoms held, in a cell of 1.02 nm² by 22.5 Å, with a dipole correction. Its k-mesh is 2×2 shifted for structures and 3×3 for energies, which are extrapolated from a Gaussian smearing of 0.2 eV. Each energy had a search for lower electronic states. rev-vdW-DF2's also tested for a magnet, and the other methods have spin only where it found one. Free molecules and solids were relaxed in rev-vdW-DF2 too, in cells and meshes of their own, and each method has one cutoff for them and the slab. Atoms count as bonded within 1.22 times the sum of their covalent radii plus 0.1 Å, and hollows of different stacking aren't told apart. Wavenumbers are with the slab held still, so by the reduced mass the stretch of a bond to one of its atoms is too low, by up to about half where that atom is much the lighter.", "search": "The learned potential PET-MAD relaxed 32 starts, which were made by docking it at random sites. Another learned potential relaxed 48 more starts. DFT relaxed 2 of the proposed structures.", "known_errors": ["Against 9 binding energies of H, O and small molecules on Ru, Rh and Ir, derived from measurements, the mean absolute error was 0.33 eV (29% of the mean size) in rev-vdW-DF2, 0.49 (43%) in r²SCAN+rVV10, 0.33 (29%) in optB88-vdW and 0.29 (25%) in RPBE. In rev-vdW-DF2, all of them were too strong. RPBE's error is mostly that of NH₃ and two alkanes, which it binds too weakly or not at all. In rev-vdW-DF2, 7 differences between them of over 0.2 eV (0.61 on average) were 25% off, and 100% had the right sign. So rev-vdW-DF2 missed our pass mark (0.2 eV and 25%, with differences under 50% off and 85% right in sign). Trends between faces are barely tested. No measured case had a halogen, a precursor or a large ligand, or was on Mo or a compound.", "A random 75 early fragments were searched again, about three times as hard and from another seed. In rev-vdW-DF2 that found a state over 0.1 eV lower (3% of a mean formation energy) in 6 of them, by at most 0.8 eV. The larger ones among them had had about 50 to 65 starts on PET-MAD, where later ones have 112."], "formation_energy_eV": {"reaction": "Al(solid) → Al*", "rev-vdW-DF2": -0.88, "r²SCAN+rVV10": -0.91, "optB88-vdW": -0.91, "RPBE": -0.67, "range": "0.24 eV, 28% of their mean size (0.03 eV without RPBE)", "signs": "agree"}, "in_rev-vdW-DF2": {"bonded": "Al to 2 Al and 2 Ir", "bonds_to_the_slab_Å": {"Al1–Ir(s)": [2.41, 2.41], "Al1–Al(s)": [2.87, 2.87]}, "bader_charge_e": 1.16, "work_function_eV": {"clean": 5.22, "with_it": 4.76}, "d_band_centre_of_the_bonded_atoms_when_clean_eV": -1.69, "largest_move_of_a_slab_atom_Å": 0.15, "wavenumbers_cm-1": "147 230 312", "poses_and_their_eV_above_it_on_the_structures_mesh": [["Al to 2 Al and 2 Ir", 0.0], ["Al to 2 Al and 2 Ir", 0.82]], "structure_Å": "Al1 0.00 0.00 1.71; Al(s) -1.81 1.28 -0.12; Al(s) 1.81 -1.28 -0.12; Ir(s) -0.88 -1.25 -0.16; Ir(s) 0.88 1.25 -0.16"}, "run_times": ["a search for a fragment's poses with the learned potential PET-MAD (65 atoms): 36 s on 16 vCPUs (AMD EPYC).", "relaxations with a learned potential, and not DFT (65 atoms): 6 s on one shared H100.", "rev-vdW-DF2 relaxation of a slab, 3 runs (64 to 65 atoms): 18 to 67 s each on 16 vCPUs (AMD EPYC, Intel Xeon).", "rev-vdW-DF2 single point on a slab, with a search for lower electronic states, 3 runs (64 to 65 atoms): 18 to 211 s each on 16 vCPUs (AMD EPYC, Intel Xeon).", "r²SCAN+rVV10 single point on a slab, with a search for lower electronic states, 2 runs (64 to 65 atoms): 59 to 67 s each on 16 vCPUs (AMD EPYC).", "optB88-vdW single point on a slab, with a search for lower electronic states, 2 runs (64 to 65 atoms): 24 to 28 s each on 16 vCPUs (AMD EPYC).", "RPBE single point on a slab, with a search for lower electronic states, 2 runs (64 to 65 atoms): 18 to 39 s each on 16 vCPUs (AMD EPYC, Intel Xeon).", "rev-vdW-DF2 force constants of an adsorbate by finite differences in the DFT code (65 atoms): 155 s on 16 vCPUs (Intel Xeon)."]}